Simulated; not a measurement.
{"formula": "La2PdGa12", "space_group": "P4/nbm", "property": "electric field gradients and quadrupole couplings", "method": {"name": "r²SCAN", "program": "our DFT code", "known_error": "In our tests on 74 crystals, 83 quadrupole couplings of various elements lay typically 10% from the measured ones, and within 25% four times in five, though small ones can be far off."}, "notes": ["The gradients are for atoms at rest. Vzz is the tensor's principal value of largest size. A coupling is the size of eQVzz/h, for the isotope's tabulated quadrupole moment Q (Stone, IAEA, INDC(NDS)-0833, 2021). A site's number counts its element's sites in the structure's order.", "The gradient at Pd is what is left of large parts that cancel. In our repeats of gradients over 0.3 × 10²¹ V/m² that passed our other checks, our DFT code's and VASP's sizes differed by over a quarter at 3 of 36 sites of Pd and 12 of 55 of Pt."], "caution": "Some of these results are doubtful; see the notes after them.", "structure": {"origin_choice": 2, "cell": {"a": 6.149, "c": 15.528}, "sites": [["La", "4h", 0.75, 0.25, 0.2455], ["Pd", "2c", 0.75, 0.25, 0], ["Ga", "4g", 0.25, 0.25, 0.1815], ["Ga", "4g", 0.25, 0.25, 0.3401], ["Ga", "8m", 0.0002, 0.9998, 0.087], ["Ga", "8m", 0.0575, 0.9425, 0.5733]], "relaxed_in": "r²SCAN", "starting_structure": "a measured one from the Crystallography Open Database"}, "values": {"sites": {"La": {"Vzz_1e21_V_per_m2": -1.21, "asymmetry": 0.18, "isotope": "139La", "quadrupole_coupling_size_MHz": 6.0, "highest_NQR_line_MHz": 1.28}, "Pd": {"Vzz_1e21_V_per_m2": 0.51, "asymmetry": 0.0, "isotope": "105Pd", "quadrupole_coupling_size_MHz": 8.14, "highest_NQR_line_MHz": 2.44}, "Ga1": {"Vzz_1e21_V_per_m2": -1.45, "asymmetry": 0.0, "Vzz_axis": "along c (towards a neighbouring Ga)", "isotope": "69Ga", "quadrupole_coupling_size_MHz": 6.0, "highest_NQR_line_MHz": 3.0}, "Ga2": {"Vzz_1e21_V_per_m2": -0.68, "asymmetry": 0.0, "Vzz_axis": "along c (towards a neighbouring Ga)", "isotope": "69Ga", "quadrupole_coupling_size_MHz": 2.8, "highest_NQR_line_MHz": 1.4}, "Ga3": {"Vzz_1e21_V_per_m2": 7.43, "asymmetry": 0.01, "Vzz_axis": "at right angles to c", "isotope": "69Ga", "quadrupole_coupling_size_MHz": 30.7, "highest_NQR_line_MHz": 15.4}, "Ga4": {"Vzz_1e21_V_per_m2": -10.3, "asymmetry": 0.71, "Vzz_axis": "towards a neighbouring Ga", "isotope": "69Ga", "quadrupole_coupling_size_MHz": 42.5, "highest_NQR_line_MHz": 22.9}}}, "ground_state": {"method": "r²SCAN", "program": "our DFT code", "energy_above_hull_meV_per_atom": 7, "magnetic_order": "none"}, "notes_on_the_results": {"notes": ["At Ga2, a coarser mesh of k-points changes the gradient by 14%.", "By Löwdin's projections, Ga1's p orbital along the axis of Vzz holds 0.77 electrons, and the two across it 0.75 each on average; Ga3's p orbital along the axis of Vzz holds 0.57 electrons, and the two across it 0.75 each on average; Ga4's p orbital along the axis of Vzz holds 0.77 electrons, and the two across it 0.56 each on average. These counts move charge from anions to cations, so they compare only between sites with like neighbours, and to about 0.03 electron. In our tests such counts followed large changes of a gradient, but not always those of about 10%.", "At La and Pd, a coarser mesh of k-points may change the gradient by up to a quarter, or by 0.04 × 10²¹ V/m² where it is small."]}, "run_times": {"this_property": ["Our DFT code, r²SCAN single point with electric field gradients, 2 runs (30 atoms): 21 s (100 k-points) and 29 s (196 k-points) on 16 vCPUs (AMD EPYC).", "Our DFT code, r²SCAN single point (30 atoms, 144 k-points): 49 s on 16 vCPUs (AMD EPYC).", "Together these used 26 vCPU-minutes."]}}